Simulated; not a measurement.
{"material": "rutile TiO₂ with 1 Zr for Ti in 8 formula units, as a (001) film at +2% biaxial strain", "wanted": "its permittivity, soft modes and gap, as a capacitor's dielectric", "series": ["rutile TiO₂ with 1 Zr for Ti in 8 formula units, as a (hkl) film at +2% biaxial strain: the film's plane changes", "rutile TiO₂ with 1 Zr for Ti in 8 formula units, as a (001) film under biaxial strain: the strain changes", "rutile TiO₂ with 1 M for Ti in 8 formula units, as a (001) film at +2% biaxial strain: M changes"], "method": "Plane-wave PAW DFT in VASP 6.6.1 (a patched build, r10 and r13), at 0 K and without spin, in a neutral periodic cell, Ti₇ZrO₁₆. It has a cutoff of 600 eV, mostly the GW potentials, a correction for Pulay stress, and 16 k-points, moved a quarter of a step off Γ. The learned potential PET-MAD searched for distortions from 33 shaken starts, and PBEsol relaxed its lowest 2 minima and went on from the lowest. Each functional relaxed the atoms and the lattice itself, and went on downhill wherever a vibration at Γ was unstable, alone or with a strain, whose stiffness was taken from the learned potential. So only distortions with this cell's period were tried. The film is a bulk cell with no surfaces, which can stretch and shear out of its plane. Its strain is counted from the stress-free cell's lattice in the same functional, with the shear that its dopants' order gives it, and is positive in tension. Force constants are by central differences: along all 69 directions in PBEsol, and along the soft and polar ones (14 in r²SCAN+rVV10 and 15 in the LDA) in the others, with PBEsol's between the rest. Optical permittivities and Born charges are by perturbation theory, which VASP doesn't have for meta-GGAs. So each permittivity that is labelled r²SCAN+rVV10 has that functional's structure and forces, but PBEsol's optical part and Born charges on that structure. For fields of 1 MV/cm, the atoms are relaxed at fixed strain under the field's forces on their zero-field Born charges, with the symmetry that the field leaves. Gaps are on a finer mesh through Γ. A hybrid's is for the r²SCAN+rVV10 structure, as PBEsol's gap there plus the hybrid's change from it on a coarse mesh. The dielectric-dependent hybrid is PBE0 with its share of exact exchange set to 1 over PBEsol's mean optical permittivity there. In the LDA the force constants and the relaxations in a field have a real-space grid twice as fine as the structure's, since the force on Zr is sensitive to it.", "definitions": "Permittivities are relative and at fixed strain, for one domain with classical ions at 0 K, and have no part from moving walls, hopping defects or carriers. a, b and c are the conventional axes of the ideal rutile structure, as this cell deforms them. Where it shears them, values along a, b and c are along the three perpendicular directions that lie nearest to them. A mean is a third of the trace. A numerical range is for every force constant being 0.1 eV/Å² stiffer or softer, and a permittivity is given as over a value where a direction that carries a dipole is too flat to resolve. The permittivity between two fields is the change in electric displacement over the change in field, each applied to the relaxed cell. An axis's soft mode is the lowest transverse vibration that gives at least a tenth of the ions' permittivity along it, or else the one that gives most. Where several give about a tenth, a slight change in the forces can change which that is. Even with no strain, a film's plane can split equal vibrations, and so their share. A negative frequency is an imaginary one. A polar distortion is one that allows a polarisation which the ions on their ideal sites wouldn't, and may be only a dopant's off-centring. Shifts are from the nearest ideal sites, less the anions' mean shift. Their polarisation has no part from the electrons, and includes that of the atoms that move around a dopant or vacancy, which isn't ferroelectricity. Space groups hold within 0.012 Å, and coordinations are Hoppe's effective ones. A cell's framework is the bonds of the cations on Ti's sites, up to 1.3 times each one's mean length. The cell counts as its phase while it keeps most of the ideal framework's bonds, gains few others, and keeps roughly its shape, so it may be tilted, distorted, or rebuilt around a dopant.", "known_errors": ["Against measurements, where the first method is judged by marks that were set beforehand. In these checks alone, a cell with any polar distortion counts as having a 1/ε of 0, since none of the measured crystals is ferroelectric.", "1/ε of rutile, anatase, SnO₂ and GeO₂ at room temperature, in r²SCAN+rVV10, PBEsol and the LDA: 7 values are off by a mean 27%, 31% and 21%, or with signs −23%, −31% and −19% (mark 20%). That misses.", "1/ε of rutile, titanates and BaZrO₃ under 50 K, in r²SCAN+rVV10, PBEsol and the LDA: 6 values are off by a mean 32%, 49% and 31%, or with signs −27%, −49% and −2.7% (mark 20%). That misses.", "1/ε between undoped oxides or their axes, in r²SCAN+rVV10, PBEsol and the LDA: 20 changes are off by 23%, 24% and 26% of their mean size (mark 50%); the sign is right in 20, 20 and 20 of 20 (mark 80%). That passes. Scored again afterwards, with each polar cell's own permittivity: 20 changes are off by 24%, 26% and 26% of their mean size; the sign is right in 20, 19 and 20 of 20.", "1/ε with doping or alloying, in rutile, perovskites and MgO, where Al in rutile has only a sign, in r²SCAN+rVV10, PBEsol and the LDA: 7 changes are off by 132%, 122% and 136% of their mean size (mark 50%); the sign is right in 8, 5 and 7 of 10 (mark 80%). That misses. Scored again afterwards, with each polar cell's own permittivity: 7 changes are off by 62%, 72% and 63% of their mean size; the sign is right in 8, 6 and 7 of 10.", "Anatase's soft mode under strain, with no measurement on strained rutile, in r²SCAN+rVV10, PBEsol and the LDA: 3 changes are off by 113%, 121% and 62% of their mean size (mark 50%); the sign is right in 3, 3 and 3 of 3 (mark 100%). That misses.", "SrTiO₃'s permittivity between ±1 MV/cm at room temperature, from a fit that is probably extrapolated, and which of two directions in rutile a field lowers more, in r²SCAN+rVV10, PBEsol and the LDA: 1 value is off by 39%, 54% and 17%, or with signs 39%, 54% and 17% (mark 30%); the sign is right in 1, 1 and 1 of 1 (mark 100%). That misses.", "Undoped oxides' soft modes at room temperature, in r²SCAN+rVV10, PBEsol and the LDA: 11 values are off by a mean 17%, 27% and 15%, or with signs −14%, −27% and −9% (mark 15%). That misses.", "Lattice constants from rutile to RuO₂, IrO₂ and SnO₂, in r²SCAN+rVV10, PBEsol and the LDA: 6 changes are off by 10%, 17% and 16% of their mean size (mark 20%); the sign is right in 6, 6 and 6 of 6 (mark 100%). That passes.", "Undoped oxides' lattice constants at room temperature, in r²SCAN+rVV10, PBEsol and the LDA: 12 values are off by a mean 0.2%, 0.3% and 1.2%, or with signs −0.2%, −0.3% and −1.2% (mark 0.5%). That passes.", "Undoped oxides' optical permittivity, which for the first method is PBEsol's on its structure, in r²SCAN+rVV10, PBEsol and the LDA: 7 values are off by a mean 15%, 16% and 15%, or with signs 15%, 16% and 15% (mark 10%). That misses.", "Undoped oxides' gaps, mostly optical ones, in HSE06, the dielectric-dependent hybrid, r²SCAN+rVV10, PBEsol and the LDA: 18 values are off by a mean 8%, 6%, 29%, 42% and 40%, or with signs −2.6%, 3.0%, −29%, −42% and −40% (mark 10%); 11 changes are off by 38%, 20%, 38%, 48% and 43% of their mean size (mark 50%); the sign is right in 10, 11, 10, 9 and 10 of 11 (mark 80%). That passes.", "Undoped rutile TiO₂ is much too soft here. Its permittivity in r²SCAN+rVV10 is about 270 along a and 440 along c, against a measured 90 and 167 at room temperature, and 115 and 251 at 4 K (Samara and Peercy). So it probably turns polar too readily with strain or dopants. In PBEsol even the stress-free crystal distorts, by its vibration at (½, ½, ¼), which the real one doesn't.", "A ferroelectric cell's permittivity is that of one frozen domain. So a dopant or strain that makes it more polar can lower it here, and yet raise it at room temperature, by bringing the Curie point nearer. No such permittivity has a check against measurements.", "A finer k-mesh moved a soft mode's force constant by up to 0.1 eV/Å² in rutile, anatase and SrTiO₃, which is about 3% of a permittivity of 100, and 30% of one of 1,000. Equivalent axes can differ by as much. Four cases were repeated whole on finer meshes, which moved their gaps by under 1%.", "In the first 63 repeats in Quantum ESPRESSO, with other potentials, PBEsol's 1/ε differed by a median 3%. Soft crystals differed more: KTaO₃'s permittivity was about 330 here and 2,500 there, and BaO's 109 and 75.", "A doped cell is one arrangement, and not an average over them. So the arrangement, and the cell's shape, can decide the sign of a change, and of a trend with the share.", "The learned potential slightly favours polar forms. Of the first 135 cells that were searched again from another seed, two ended lower, by 1 and 4 meV per formula unit. "], "doubts": ["Some of these results are doubtful; see the notes after them."], "gap_eV": {"HSE06": 3.62, "dielectric-dependent hybrid": 3.37}, "dielectric-dependent_hybrid's_share_of_exact_exchange": 0.143, "space_group": {"r²SCAN+rVV10": "C2, with a polar distortion", "PBEsol": "P1, with a polar distortion", "LDA": "C2, with a polar distortion"}, "changes": {"from": "rutile TiO₂ with 1 Zr for Ti in 8 formula units, as a (001) film at 0% biaxial strain", "1000 over the static permittivity normal to the film": {"methods_agree_on_the_sign": "yes"}, "the permittivity between fields of ±1 MV/cm normal to the film": {"methods_agree_on_the_sign": "yes"}, "the gap, in eV": {"HSE06": 0.09, "dielectric-dependent hybrid": 0.14, "methods_agree_on_the_sign": "yes"}}, "notes_on_the_results": {"doubts": ["In the LDA a vibration that carries a dipole is so soft that the static permittivity normal to the film is uncertain by more than 20%.", "The functionals differ more than twofold on the polarisation of its ions' shifts, so their static permittivities are for different states.", "In r²SCAN+rVV10, PBEsol and the LDA the cell is polar, so its permittivity may be a frozen ferroelectric's, and far from that at room temperature."]}, "run_times": ["a search with the learned potential PET-MAD, 2 runs (24 atoms): 91 to 106 s each on 16 vCPUs (AMD EPYC, Intel Xeon).", "PBEsol relaxation in VASP, 6 runs (24 atoms): 217 to 644 s each on 16 vCPUs (AMD EPYC).", "PBEsol forces on displaced atoms in VASP, 26 runs (24 atoms): 598 to 2,038 s each on 16 vCPUs (AMD EPYC, Intel Xeon).", "r²SCAN+rVV10 relaxation in VASP, 4 runs (24 atoms): 828 to 1,275 s each on 16 vCPUs (AMD EPYC).", "PBEsol permittivity and Born charges by perturbation theory in VASP, 3 runs (24 atoms): 1,138 to 1,307 s each on 16 vCPUs (AMD EPYC).", "r²SCAN+rVV10 forces on displaced atoms in VASP, 10 runs (24 atoms): 350 to 947 s each on 16 vCPUs (AMD EPYC, Intel Xeon).", "r²SCAN+rVV10 relaxation under constant forces in VASP, 3 runs (24 atoms): 1,085 to 1,954 s each on 16 vCPUs (AMD EPYC).", "r²SCAN+rVV10 levels on a fine mesh in VASP (24 atoms): 480 s on 16 vCPUs (Intel Xeon).", "PBEsol relaxation under constant forces in VASP, 2 runs (24 atoms): 424 to 1,138 s each on 16 vCPUs (AMD EPYC, Intel Xeon).", "PBEsol levels on a fine mesh in VASP, 3 runs (24 atoms): 253 to 282 s each on 16 vCPUs (AMD EPYC).", "LDA relaxation in VASP, 2 runs (24 atoms): 389 to 426 s each on 16 vCPUs (AMD EPYC, Intel Xeon).", "LDA forces on displaced atoms in VASP, 7 runs (24 atoms): 389 to 1,157 s each on 16 vCPUs (AMD EPYC, Intel Xeon).", "LDA permittivity and Born charges by perturbation theory in VASP (24 atoms): 1,316 s on 16 vCPUs (AMD EPYC).", "LDA relaxation under constant forces in VASP (24 atoms): 1,082 s on 16 vCPUs (AMD EPYC).", "LDA levels on a fine mesh in VASP (24 atoms): 273 s on 16 vCPUs (AMD EPYC).", "HSE06 single point in VASP, 2 runs (24 atoms): 707 to 745 s each on 32 vCPUs (AMD EPYC).", "dielectric-dependent hybrid single point in VASP (24 atoms): 489 s on 32 vCPUs (AMD EPYC)."]}